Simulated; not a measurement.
{"material": "amorphous As₁₇Se₅₃Te₃₀", "family": "selector and phase-change alloys", "design": {"base": "Se", "second": "Te", "second_percent": 30, "third": "As", "third_percent": 17, "fourth": null, "fourth_percent": 0}, "nominal_atomic_percent": {"As": 17.0, "Se": 53.0, "Te": 30.0}, "method": "One cell of this glass, which learned potentials quenched from the melt and DFT then relaxed. One cell's values scatter about the glass's. The melts were cooled under a load, which was chosen to bring six trial glasses near their measured densities. So fast a quench leaves more disorder than a real glass has, and the composition may really crystallise or unmix. VASP then calculated the cells in r²SCAN+rVV10 at one k-point, without spin. A cell counts as relaxed if no force is over 0.15 eV/Å. A learned potential proposes how the ions follow a strain or a field, and directions in which it slides are pinned. That can leave one cell's modulus a fifth too high. The moduli are Voigt's averages, an upper bound. Neighbours are counted within 0.4 Å of the sum of their covalent radii but not across four-membered rings, and their means are over the atoms. The mean bond length averages each kind of bond's median. The formation energy is from the elements' crystals and molecules, whose runs had their own cutoff and k-meshes, with no correction. The electrons' responses are plain r²SCAN's. The spectrum is of independent electrons on a finer mesh, with the empty bands raised by HSE06's shift. Tauc's line is fitted where α is 100,000 to 400,000 per cm. The index is at 1550 nm, from that spectrum alone. The index leaves out the defects' absorption, below the Tauc gap or under 0.25 eV in r²SCAN. A nearly gapless cell's index can be a fifth from the others'.", "check_against_measurements": {"summary": "Against measurements on chalcogenide films and glasses, this method's mean error, and its root-mean-square error in a change, were: density 3% low and 4% (32 cases, and 1 with no value); Young's modulus 14% low and 20% (32 cases); index 7% high and 11% (18 cases); dielectric constant κ 4% high and 24% (8 cases, and 2 with no value); Tauc gap 22% low and 29% (27 cases). Over amorphous materials of all sorts, they were 1% high and 2% for 50 bond lengths, and 1% high and 13% for 53 coordination numbers. Between like materials the Tauc gap did no better than predicting no change. There were too few cases to judge dielectric constant κ. No formation energy or thermal conductivity was compared.", "properties": {"density": {"bar": "met", "least_change_taken_as_resolved": "10%"}, "Young's modulus": {"bar": "missed, with an error in a change of 20%, against a bar of 13% and 44% for predicting no change", "least_change_taken_as_resolved": "22%"}, "refractive index": {"bar": "missed, with an error in a change of 11%, against a bar of 3.5% and 22% for predicting no change", "least_change_taken_as_resolved": "13%"}, "mean bond length": {"bar": "missed, with an error in a change of 2.7% among films, against a bar of 2% and 22% for predicting no change", "least_change_taken_as_resolved": "4%"}, "mean coordination number": {"bar": "missed, with an error in a change of 13% (15% among films), against a bar of 10% and 69% for predicting no change", "least_change_taken_as_resolved": "17%"}}, "failed": {"Tauc gap, between like materials": "an error in a change of 29%, against a bar of 9% and 24% for predicting no change"}}, "atoms_in_the_cell": {"As": 18, "Se": 55, "Te": 31}, "density_g_per_cm3": 4.833, "youngs_modulus_gpa": 17.45, "mean_coordination": 2.231, "mean_bond_length_angstrom": 2.517, "formation_energy_ev_per_atom": 0.043, "bulk_modulus_gpa": 14.33, "shear_modulus_gpa": 6.727, "failures": [], "structure_from_the_learned_potential": {"cubic_cell_side_angstrom": 14.835, "positions_angstrom": {"As": [[11.081, 9.969, 7.147], [9.158, 14.71, 13.361], [10.496, 2.332, 0.222], [9.775, 13.551, 6.846], [4.543, 14.407, 2.485], [13.482, 11.139, 2.287], [9.089, 6.68, 14.618], [8.245, 3.156, 2.754], [0.851, 1.47, 5.308], [13.988, 8.443, 4.623], [8.527, 8.121, 5.757], [12.527, 14.34, 13.999], [9.349, 2.358, 10.939], [7.529, 13.525, 0.982], [14.835, 11.066, 7.371], [12.496, 3.712, 11.021], [2.501, 13.115, 5.098], [6.525, 5.382, 12.796]], "Se": [[14.492, 5.69, 5.998], [8.451, 8.996, 14.422], [2.412, 13.303, 2.674], [7.355, 0.813, 14.68], [13.596, 9.118, 7.98], [11.27, 11.222, 1.386], [14.571, 3.577, 2.722], [9.487, 3.445, 13.102], [7.566, 14.478, 6.753], [2.248, 13.403, 8.459], [4.631, 3.926, 13.094], [13.033, 10.695, 4.597], [11.48, 4.294, 1.376], [1.58, 9.095, 4.502], [6.37, 2.252, 3.941], [14.452, 13.414, 0.327], [8.424, 12.458, 13.838], [11.598, 1.499, 10.708], [13.74, 7.729, 2.362], [11.442, 11.221, 12.631], [4.042, 0.446, 12.101], [7.069, 5.536, 0.293], [1.002, 0.463, 9.208], [1.966, 9.839, 6.744], [0.75, 1.447, 2.889], [0.839, 13.132, 12.408], [8.063, 5.474, 3.55], [1.205, 11.548, 9.453], [9.686, 2.382, 4.512], [5.477, 7.586, 12.482], [1.681, 6.06, 8.328], [4.693, 5.625, 4.57], [13.667, 13.54, 2.578], [4.26, 1.332, 0.894], [5.249, 12.724, 0.871], [12.792, 1.895, 14.493], [3.079, 0.531, 5.655], [14.006, 6.644, 11.288], [7.646, 12.11, 9.699], [4.665, 12.141, 5.773], [5.45, 13.027, 9.435], [14.251, 14.395, 5.784], [8.478, 10.152, 6.967], [10.702, 0.833, 7.157], [9.138, 9.142, 3.513], [10.12, 6.55, 10.698], [2.892, 4.174, 7.539], [13.736, 14.388, 11.893], [2.367, 8.745, 11.071], [8.27, 6.452, 8.315], [2.185, 9.466, 0.363], [0.8, 3.075, 12.591], [10.871, 7.706, 6.189], [8.261, 0.229, 11.176], [10.383, 9.892, 9.421]], "Te": [[1.678, 7.411, 1.926], [13.561, 3.442, 7.078], [0.055, 3.293, 10.104], [3.165, 5.101, 0.051], [12.676, 10.243, 10.563], [0.675, 5.573, 13.338], [2.932, 6.282, 10.625], [7.02, 10.399, 2.663], [4.708, 7.144, 2.55], [6.949, 12.92, 4.758], [6.031, 3.211, 9.862], [11.823, 6.704, 12.607], [5.854, 8.996, 14.598], [10.134, 6.362, 2.295], [3.298, 2.4, 9.355], [6.342, 3.07, 7.095], [11.761, 5.087, 8.867], [6.877, 9.944, 10.844], [5.294, 9.11, 8.758], [5.727, 6.364, 9.274], [13.209, 0.331, 8.025], [0.76, 8.811, 13.132], [11.157, 0.668, 3.316], [4.445, 3.443, 2.635], [8.9, 4.107, 7.455], [4.731, 9.54, 4.033], [10.104, 13.079, 4.147], [11.75, 9.379, 14.411], [1.348, 4.875, 4.255], [4.661, 12.799, 11.821], [2.256, 14.747, 13.881]]}}, "structure_relaxed_by_dft": {"cubic_cell_side_angstrom": 14.91, "positions_angstrom": {"As": [[10.953, 10.255, 7.016], [9.182, 14.648, 13.402], [11.298, 3.163, 0.656], [9.857, 13.309, 6.535], [4.623, 13.892, 2.463], [13.245, 11.275, 2.064], [9.098, 6.85, 14.582], [8.621, 3.343, 2.989], [0.712, 1.205, 5.482], [14.22, 8.485, 4.244], [8.466, 8.406, 5.55], [12.588, 14.823, 14.09], [9.193, 2.83, 11.673], [7.569, 12.71, 0.732], [0.269, 10.784, 7.303], [12.385, 3.949, 11.053], [2.473, 12.933, 5.242], [6.462, 5.377, 13.27]], "Se": [[14.084, 5.478, 6.232], [8.225, 9.166, 14.486], [2.454, 12.956, 2.787], [8.125, 0.152, 0.607], [13.544, 9.183, 7.978], [10.978, 11.506, 1.235], [14.651, 3.599, 2.821], [9.371, 2.73, 14.161], [7.792, 14.471, 7.176], [2.268, 13.413, 8.382], [4.732, 3.725, 13.736], [12.87, 10.528, 4.311], [12.226, 5.339, 0.127], [1.557, 9.357, 4.372], [6.921, 2.059, 4.145], [14.436, 13.567, 0.189], [8.171, 12.408, 13.358], [11.23, 1.838, 10.829], [14.385, 7.949, 1.865], [11.749, 11.783, 12.537], [4.065, 0.359, 12.276], [7.225, 5.717, 0.608], [0.985, 0.442, 9.153], [1.927, 9.12, 6.686], [0.768, 1.476, 3.054], [0.632, 13.46, 12.353], [8.158, 5.545, 3.99], [1.243, 11.573, 9.425], [10.256, 2.788, 4.653], [5.288, 7.462, 12.843], [1.887, 5.751, 8.581], [6.062, 5.344, 5.033], [13.743, 13.596, 2.486], [4.493, 1.081, 1.276], [5.107, 12.654, 0.494], [13.252, 2.204, 14.553], [2.987, 0.344, 5.628], [14.285, 6.658, 10.638], [7.567, 12.116, 9.825], [4.69, 12.132, 5.899], [5.329, 12.999, 9.479], [14.35, 14.032, 5.58], [8.474, 10.549, 6.633], [11.029, 0.315, 7.334], [9.04, 9.171, 3.283], [10.346, 6.96, 10.648], [2.792, 3.764, 7.743], [13.705, 14.877, 11.907], [2.653, 8.851, 10.599], [8.196, 6.218, 8.221], [1.841, 10.396, 14.421], [0.817, 3.172, 12.516], [10.719, 7.925, 6.282], [7.817, 0.871, 11.682], [10.368, 10.346, 9.379]], "Te": [[1.863, 8.344, 1.044], [13.23, 3.268, 7.261], [14.671, 3.204, 10.002], [2.936, 4.657, 0.367], [12.703, 10.538, 10.393], [1.04, 5.54, 13.418], [3.255, 6.303, 10.786], [6.764, 10.29, 2.815], [4.507, 6.657, 3.504], [6.336, 13.987, 5.143], [5.728, 3.592, 10.329], [12.419, 7.648, 11.865], [5.764, 8.856, 0.183], [10.755, 6.756, 1.719], [3.069, 1.951, 9.678], [6.219, 2.712, 7.776], [11.613, 5.242, 8.838], [6.869, 9.942, 10.949], [5.552, 9.106, 8.653], [5.631, 6.291, 8.94], [13.181, 13.996, 7.838], [0.792, 9.247, 12.362], [11.527, 0.879, 3.51], [4.698, 2.798, 3.148], [8.822, 3.752, 8.092], [4.959, 9.15, 4.592], [9.864, 13.648, 3.873], [11.482, 9.893, 14.26], [1.007, 4.992, 4.548], [4.33, 12.741, 11.748], [2.132, 14.792, 13.942]]}}, "run_times": ["melt and quench on a learned NEP in LAMMPS, and an anneal on PET-MAD-S 1.6, 6 runs (96 to 104 atoms): 769 to 1,441 s each on 4 vCPUs (AMD EPYC, Intel Xeon).", "r²SCAN+rVV10 relaxation in VASP, 6 runs (96 to 104 atoms): 1,260 to 3,983 s each on 16 vCPUs (AMD EPYC).", "r²SCAN response to a field in VASP, 2 runs (96 atoms): 3,469 to 6,059 s each on 16 vCPUs (AMD EPYC).", "r²SCAN+rVV10 force constants in VASP, with no result: 439 s on 16 vCPUs (AMD EPYC).", "r²SCAN+rVV10 elastic constants in VASP, 5 runs (96 to 104 atoms): 1,358 to 2,271 s each on 16 vCPUs (AMD EPYC, Intel Xeon).", "HSE06 levels in VASP, 3 runs (96 to 104 atoms): 206 to 250 s each on 16 vCPUs (AMD EPYC, Intel Xeon).", "r²SCAN optical spectrum in VASP, 3 runs (96 to 104 atoms): 526 to 984 s each on 16 vCPUs (AMD EPYC).", "r²SCAN+rVV10 force constants in VASP (96 atoms): 771 s on 16 vCPUs (AMD EPYC).", "r²SCAN response to a field in VASP, with no result: 114 s on 16 vCPUs (AMD EPYC)."]}